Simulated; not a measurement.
{"material": "NbCr₂ on AlN(10-10)", "family": "contacts to nitride semiconductors", "design": {"semiconductor": "AlN", "face": "(10-10)", "contact": "NbCr2"}, "name": "NbCr₂ on AlN(10-10)", "semiconductor": "AlN", "semiconductor_face": "(10-10)", "contact": "NbCr2", "contact_structure": "relaxed from COD 1524739", "contact_space_group": "Fd-3m", "spin": "none, so any magnetic order is left out", "terminating_element": null, "segregated_element": null, "method": "Periodic cells of alternating semiconductor and contact, each with two interfaces and its own orientation of the contact, which takes the strain. The learned potential PET-MAD chose each cell's endings and arrangement. Our DFT code then relaxed all but the semiconductor's middle in r²SCAN (PAW, 480 eV). A barrier joins r²SCAN's Fermi level to the bulk's HSE06 band edges through the electrostatic potential in that middle, with spin–orbit coupling in the valence edge. It and the interface energy are means of the cell's two interfaces. The interface energy is against the bulk semiconductor and the strained contact, whose strain energy is the learned potential's, at the chemical potentials given, which are in the middle of any range that is left free, and against the pure element for any added atoms. That with no reservoir has each cell at the potentials that favour it least, of those that the two crystals allow. A relaxation has settled once its forces are under 0.12 eV/Å and the next step promises under 0.03 eV, or once they are under 0.35 eV/Å and two steps have gained under 0.03 eV.", "check_against_measurements": {"summary": "This method failed its comparison with measurements on such contacts. Against published electron barriers of 13 contacts on GaN and AlN, it was 1.16 eV off (root mean square), though studies of n-type and p-type layers differ by more than that among themselves. Within one study, the difference between two contacts was 1.00 eV off, which is worse than the 0.42 eV of predicting none. AlGaN₂, BN, most compounds and interface energies are unchecked. That comparison came before the search was made to favour stoichiometric faces, and a rerun of most of its cases was still worse than predicting none. The calculated gaps of GaN and AlN are 3.15 and 5.61 eV, against a measured 3.43 (Liu et al., MRS Proceedings) and 6.02 (Physical Review B 82, 075208, 2010). So these values are this method's, and aren't known to be a real contact's.", "properties": {}}, "notes": ["with one cell, the barrier is that of the arrangement found, and another search could give a different one", "every interface is clean and at 0 K; the search lets the outer 3 to 4 Å of each crystal mix, which for a reactive metal can take up most or all of the contact, as that may be only 11 Å thick", "the search is short and can miss the lowest arrangement, and the barriers have no image lowering or band bending", "the k-mesh is shifted to leave out the zone's centre, so states at a band's very edge aren't sampled; a negative barrier means that the Fermi level lies in the band, and its size is rough", "VASP supplied the band edges' small steps from the k-mesh to the true extrema, and the spin–orbit shift", "in choosing the cells, any more or less N than a stoichiometric face has was priced at whichever end of the semiconductor's range of chemical potentials favours it least"], "electron_barrier_eV": 2.42, "hole_barrier_eV": 3.19, "hse06_band_gap_eV": 5.61, "interface_energy_J_per_m2": 2.63, "interface_energy_with_no_reservoir_J_per_m2": 2.64, "values_are": "means over the cells", "cells_without_a_result": 0, "barrier_standard_error_eV": 0.27, "barrier_standard_error_is": "from the 0.27 eV by which such a contact's cells usually scatter", "chemical_potentials_against_the_elements_eV": {"Al": -1.63, "N": -1.63, "Nb": -0.04, "Cr": -0.02}, "cells": [{"contact_face": "(100)", "contact_strains_percent": [1.7, -4.7], "area_angstrom2": 46.3, "formula": "Al54Cr28N54Nb16", "electron_barrier_eV": 2.42, "hole_barrier_eV": 3.19, "interface_energy_J_per_m2": 2.63, "k_mesh": [6, 4, 1], "largest_force_eV_per_angstrom": 0.073, "relaxation_settled": true, "thickest_mixed_layer_angstrom": 0.0, "contact_atoms": 44, "contact_atoms_over_3.6_angstrom_from_the_semiconductors": 28, "structure_from_the_learned_potential": {"lattice_angstrom": [[0.0, 4.974, 0.0], [-9.318, 0.0, 0.0], [2.325, -2.482, 37.686]], "species": ["Cr", "Cr", "Cr", "Cr", "Nb", "Nb", "Cr", "Cr", "Cr", "Cr", "Nb", "Nb", "Al", "N", "N", "Al", "Al", "N", "N", "N", "N", "Al", "Al", "Al", "Al", "Al", "Al", "N", "N", "N", "N", "N", "N", "Al", "Al", "Al", "Al", "N", "Al", "N", "Al", "N", "Al", "N", "Al", "N", "Al", "N", "Al", "N", "Al", "N", "Al", "N", "Al", "N", "Al", "N", "Al", "N", "Al", "N", "Al", "N", "Al", "N", "Al", "N", "Al", "N", "Al", "N", "Al", "N", "Al", "N", "Al", "N", "Al", "N", "Al", "N", "Al", "N", "Al", "N", "Al", "N", "Al", "N", "Al", "N", "Al", "N", "Al", "N", "Al", "Al", "Al", "N", "N", "N", "N", "N", "N", "Al", "Al", "Al", "Al", "Al", "Al", "N", "N", "N", "N", "Al", "Al", "N", "N", "Al", "Nb", "Nb", "Cr", "Cr", "Cr", "Cr", "Nb", "Nb", "Cr", "Cr", "Cr", "Cr", "Nb", "Nb", "Cr", "Cr", "Cr", "Cr", "Nb", "Nb", "Cr", "Cr", "Cr", "Cr", "Nb", "Nb", "Cr", "Cr", "Cr", "Cr", "Nb", "Nb"], "cartesian_positions_angstrom": [[-1.903, 2.14, -15.378], [-4.299, 2.14, -15.38], [-6.581, 2.106, -15.283], [-8.937, 2.105, -15.28], [-3.101, 4.628, -14.483], [-7.758, 4.551, -14.417], [-0.845, 0.726, -13.642], [-5.358, 0.733, -13.64], [-0.661, 3.393, -13.332], [-5.547, 3.394, -13.336], [-3.104, 2.296, -12.954], [-7.762, 1.986, -12.764], [-3.109, 4.898, -11.301], [-9.275, 3.062, -11.295], [-6.255, 3.062, -11.293], [-0.014, 4.958, -11.267], [-6.199, 4.957, -11.267], [-3.106, 3.028, -11.065], [-7.766, 0.649, -10.381], [-1.554, 0.553, -10.339], [-4.662, 0.554, -10.337], [-1.503, 2.439, -10.308], [-4.711, 2.439, -10.308], [-7.766, 2.56, -10.22], [-1.556, 4.96, -8.519], [-4.657, 4.96, -8.518], [-7.765, 5.015, -8.51], [-1.53, 3.063, -8.536], [-4.684, 3.063, -8.535], [-7.766, 3.118, -8.493], [0.0, 0.604, -7.636], [-6.214, 0.604, -7.635], [-3.107, 0.584, -7.635], [-3.107, 2.483, -7.635], [-6.204, 2.497, -7.595], [-0.009, 2.497, -7.595], [-6.211, 0.016, -5.817], [-6.213, 3.092, -5.829], [-3.106, 0.01, -5.823], [-3.106, 3.082, -5.849], [-0.0, 0.016, -5.817], [0.001, 3.092, -5.829], [-7.765, 2.501, -4.931], [-7.765, 0.602, -4.931], [-4.659, 2.501, -4.931], [-4.659, 0.602, -4.931], [-1.553, 2.501, -4.931], [-1.553, 0.602, -4.931], [-4.659, 0.014, -3.138], [-4.659, 3.089, -3.138], [-1.553, 0.014, -3.138], [-1.553, 3.089, -3.138], [-7.765, 0.014, -3.138], [-7.765, 3.089, -3.138], [-6.212, 2.501, -2.242], [-6.212, 0.602, -2.242], [-3.106, 2.501, -2.242], [-3.106, 0.602, -2.242], [0.0, 2.501, -2.242], [0.0, 0.602, -2.242], [-3.106, 0.014, -0.448], [-3.106, 3.089, -0.448], [0.0, 0.014, -0.448], [0.0, 3.089, -0.448], [-6.212, 0.014, -0.448], [-6.212, 3.089, -0.448], [-4.659, 2.501, 0.448], [-4.659, 0.602, 0.448], [-1.553, 2.501, 0.448], [-1.553, 0.602, 0.448], [-7.765, 2.501, 0.448], [-7.765, 0.602, 0.448], [-1.553, 0.014, 2.242], [-1.553, 3.089, 2.242], [-7.765, 0.014, 2.242], [-7.765, 3.089, 2.242], [-4.659, 0.014, 2.242], [-4.659, 3.089, 2.242], [-3.106, 2.501, 3.138], [-3.106, 0.602, 3.138], [0.0, 2.501, 3.138], [0.0, 0.602, 3.138], [-6.212, 2.501, 3.138], [-6.212, 0.602, 3.138], [0.0, 0.014, 4.931], [0.0, 3.089, 4.931], [-6.212, 0.014, 4.931], [-6.212, 3.089, 4.931], [-3.106, 0.014, 4.931], [-3.106, 3.089, 4.931], [-1.552, 2.504, 5.817], [-1.554, 0.606, 5.829], [-7.764, 2.497, 5.822], [-7.765, 0.597, 5.849], [-4.659, 2.504, 5.817], [-4.658, 0.606, 5.829], [-1.544, 4.987, 7.595], [-4.667, 4.987, 7.596], [-7.764, 4.972, 7.635], [-7.763, 3.073, 7.634], [-1.554, 3.093, 7.636], [-4.657, 3.093, 7.636], [-3.106, 0.635, 8.493], [-0.023, 0.579, 8.535], [-6.188, 0.578, 8.536], [-3.105, 2.532, 8.51], [-9.314, 2.476, 8.516], [-6.213, 2.476, 8.518], [-3.103, 0.079, 10.222], [-0.048, 4.93, 10.307], [-6.16, 4.93, 10.309], [-9.317, 3.044, 10.334], [-6.21, 3.043, 10.337], [-3.104, 3.14, 10.386], [-7.763, 0.546, 11.066], [-1.534, 2.475, 11.265], [-4.672, 2.475, 11.269], [-1.593, 0.579, 11.293], [-4.614, 0.578, 11.295], [-7.764, 2.418, 11.301], [-3.106, 4.474, 12.762], [-7.762, 4.797, 12.959], [-0.886, 0.912, 13.336], [-5.32, 0.91, 13.339], [-0.7, 3.228, 13.643], [-5.506, 3.221, 13.648], [-3.099, 2.069, 14.417], [-7.76, 2.156, 14.488], [-4.278, 4.595, 15.286], [-1.924, 4.598, 15.285], [-8.957, 4.634, 15.382], [-6.561, 4.633, 15.385], [-0.778, 2.11, 16.202], [-5.422, 2.109, 16.206], [-7.758, 0.854, 17.104], [-3.102, 0.844, 17.061], [-7.756, 3.33, 17.13], [-3.102, 3.328, 17.074], [-0.783, 4.579, 17.941], [-5.419, 4.579, 17.948], [-8.925, 2.088, 18.846], [-4.266, 2.085, 18.846], [-6.584, 2.086, 18.857], [-1.947, 2.086, 18.836], [-7.75, 4.58, 19.749], [-3.113, 4.579, 19.742], [-5.43, 3.33, 20.617], [-0.775, 3.33, 20.563], [-5.43, 0.845, 20.628], [-0.774, 0.853, 20.589], [-7.754, 2.111, 21.49], [-3.109, 2.11, 21.486]]}, "structure_relaxed_in_r2scan": {"lattice_angstrom": [[0.0, 4.974, 0.0], [-9.318, 0.0, 0.0], [2.333, -2.507, 37.682]], "species": ["Cr", "Cr", "Cr", "Cr", "Nb", "Nb", "Cr", "Cr", "Cr", "Cr", "Nb", "Nb", "Al", "N", "N", "Al", "Al", "N", "N", "N", "N", "Al", "Al", "Al", "Al", "Al", "Al", "N", "N", "N", "N", "N", "N", "Al", "Al", "Al", "Al", "N", "Al", "N", "Al", "N", "Al", "N", "Al", "N", "Al", "N", "Al", "N", "Al", "N", "Al", "N", "Al", "N", "Al", "N", "Al", "N", "Al", "N", "Al", "N", "Al", "N", "Al", "N", "Al", "N", "Al", "N", "Al", "N", "Al", "N", "Al", "N", "Al", "N", "Al", "N", "Al", "N", "Al", "N", "Al", "N", "Al", "N", "Al", "N", "Al", "N", "Al", "N", "Al", "Al", "Al", "N", "N", "N", "N", "N", "N", "Al", "Al", "Al", "Al", "Al", "Al", "N", "N", "N", "N", "Al", "Al", "N", "N", "Al", "Nb", "Nb", "Cr", "Cr", "Cr", "Cr", "Nb", "Nb", "Cr", "Cr", "Cr", "Cr", "Nb", "Nb", "Cr", "Cr", "Cr", "Cr", "Nb", "Nb", "Cr", "Cr", "Cr", "Cr", "Nb", "Nb", "Cr", "Cr", "Cr", "Cr", "Nb", "Nb"], "cartesian_positions_angstrom": [[-1.92, 2.181, -15.364], [-4.294, 2.181, -15.364], [-6.594, 2.159, -15.325], [-8.935, 2.161, -15.325], [-3.108, 4.689, -14.463], [-7.768, 4.577, -14.451], [-0.827, 0.77, -13.713], [-5.388, 0.766, -13.714], [-0.659, 3.441, -13.368], [-5.554, 3.438, -13.365], [-3.107, 2.386, -12.95], [-7.764, 2.07, -12.831], [-3.106, 4.932, -11.31], [-9.276, 3.088, -11.277], [-6.253, 3.088, -11.276], [-0.022, 4.988, -11.289], [-6.189, 4.988, -11.289], [-3.106, 3.055, -11.043], [-7.764, 0.662, -10.38], [-1.551, 0.57, -10.315], [-4.66, 0.571, -10.314], [-1.495, 2.455, -10.315], [-4.717, 2.455, -10.314], [-7.764, 2.568, -10.237], [-1.555, 4.969, -8.53], [-4.657, 4.969, -8.53], [-7.765, 5.02, -8.538], [-1.531, 3.072, -8.519], [-4.68, 3.072, -8.518], [-7.765, 3.122, -8.489], [0.004, 0.607, -7.631], [-6.216, 0.607, -7.631], [-3.106, 0.587, -7.628], [-3.106, 2.488, -7.64], [-6.205, 2.503, -7.603], [-0.006, 2.503, -7.603], [-6.213, 0.016, -5.83], [-6.213, 3.092, -5.822], [-3.106, 0.01, -5.832], [-3.106, 3.083, -5.839], [0.001, 0.016, -5.83], [0.001, 3.092, -5.822], [-7.765, 2.501, -4.931], [-7.765, 0.602, -4.931], [-4.659, 2.501, -4.931], [-4.659, 0.602, -4.931], [-1.553, 2.501, -4.931], [-1.553, 0.602, -4.931], [-4.659, 0.014, -3.138], [-4.659, 3.089, -3.138], [-1.553, 0.014, -3.138], [-1.553, 3.089, -3.138], [-7.765, 0.014, -3.138], [-7.765, 3.089, -3.138], [-6.212, 2.501, -2.242], [-6.212, 0.602, -2.242], [-3.106, 2.501, -2.242], [-3.106, 0.602, -2.242], [0.0, 2.501, -2.242], [0.0, 0.602, -2.242], [-3.106, 0.014, -0.448], [-3.106, 3.089, -0.448], [0.0, 0.014, -0.448], [0.0, 3.089, -0.448], [-6.212, 0.014, -0.448], [-6.212, 3.089, -0.448], [-4.659, 2.501, 0.448], [-4.659, 0.602, 0.448], [-1.553, 2.501, 0.448], [-1.553, 0.602, 0.448], [-7.765, 2.501, 0.448], [-7.765, 0.602, 0.448], [-1.553, 0.014, 2.242], [-1.553, 3.089, 2.242], [-7.765, 0.014, 2.242], [-7.765, 3.089, 2.242], [-4.659, 0.014, 2.242], [-4.659, 3.089, 2.242], [-3.106, 2.501, 3.138], [-3.106, 0.602, 3.138], [0.0, 2.501, 3.138], [0.0, 0.602, 3.138], [-6.212, 2.501, 3.138], [-6.212, 0.602, 3.138], [0.0, 0.014, 4.931], [0.0, 3.089, 4.931], [-6.212, 0.014, 4.931], [-6.212, 3.089, 4.931], [-3.106, 0.014, 4.931], [-3.106, 3.089, 4.931], [-1.554, 2.502, 5.83], [-1.554, 0.604, 5.822], [-7.765, 2.496, 5.832], [-7.765, 0.596, 5.839], [-4.658, 2.502, 5.83], [-4.658, 0.604, 5.822], [-1.546, 4.987, 7.603], [-4.665, 4.987, 7.603], [-7.765, 4.972, 7.64], [-7.765, 3.071, 7.628], [-1.558, 3.091, 7.632], [-4.654, 3.092, 7.632], [-3.106, 0.632, 8.489], [-0.021, 0.582, 8.519], [-6.19, 0.582, 8.519], [-3.106, 2.531, 8.539], [-9.316, 2.478, 8.53], [-6.214, 2.479, 8.53], [-3.106, 0.076, 10.237], [-0.057, 4.936, 10.315], [-6.154, 4.936, 10.314], [-9.319, 3.052, 10.315], [-6.21, 3.052, 10.314], [-3.106, 3.144, 10.382], [-7.764, 0.561, 11.043], [-1.53, 2.494, 11.289], [-4.682, 2.496, 11.29], [-1.594, 0.595, 11.277], [-4.617, 0.595, 11.277], [-7.764, 2.439, 11.31], [-3.104, 4.544, 12.829], [-7.762, 4.861, 12.95], [-0.892, 0.942, 13.366], [-5.313, 0.939, 13.364], [-0.724, 3.244, 13.713], [-5.479, 3.239, 13.716], [-3.099, 2.075, 14.452], [-7.76, 2.188, 14.464], [-4.273, 4.63, 15.325], [-1.932, 4.631, 15.325], [-8.947, 4.652, 15.365], [-6.573, 4.652, 15.364], [-0.776, 2.139, 16.193], [-5.426, 2.136, 16.189], [-7.76, 0.892, 17.085], [-3.103, 0.882, 17.077], [-7.758, 3.361, 17.1], [-3.104, 3.364, 17.076], [-0.773, 4.612, 17.95], [-5.432, 4.608, 17.95], [-8.926, 2.132, 18.841], [-4.267, 2.109, 18.841], [-6.59, 2.121, 18.844], [-1.944, 2.121, 18.839], [-7.761, 4.611, 19.732], [-3.102, 4.607, 19.732], [-5.431, 3.362, 20.606], [-0.776, 3.359, 20.582], [-5.431, 0.88, 20.605], [-0.775, 0.89, 20.597], [-7.758, 2.136, 21.49], [-3.108, 2.133, 21.494]]}}], "run_times": ["structure search with the learned potential PET-MAD (152 atoms): 694 s on 16 vCPUs (AMD EPYC).", "r²SCAN relaxation in our DFT code (152 atoms): 279 s on 16 vCPUs (AMD EPYC).", "r²SCAN single point in our DFT code (152 atoms): 1,280 s on 16 vCPUs (AMD EPYC)."]}